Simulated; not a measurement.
{"formula": "YMnCo3B", "space_group": "P6/mmm", "property": "magnetic moments under pressure", "method": {"name": "r²SCAN, from cells of slightly less and more volume with the shape and atoms relaxed, at 0 K", "program": "dft", "known_error": "In our tests of r²SCAN on three strongly magnetic metals, the net moment's fall with pressure was within 12% of the measured one in two of them, but three times too small in YFe₂, and in 29 crystals whose d ln m/d ln V was 1 or more, another meta-GGA found no magnetic order in half, and typically differed by a factor of two in the rest."}, "notes": ["The remaining notes are on the crystal's structure and ground state.", "r²SCAN puts the magnetic metals Cr, Fe and Co too low in energy beside many of their compounds, so one that has been made can seem unstable, most of all where that element is among its competing phases.", "r²SCAN can give a metal moments that are too large, or that the real one lacks, and can choose the wrong order."], "values": {"log_moment_slope_with_log_volume": 1.18, "hydrostatic_bulk_modulus_GPa": 134}, "structure": {"cell": {"a": 5.094, "c": 6.908}, "sites": [["Y", "1a", 0, 0, 0], ["Y", "1b", 0, 0, 0.5], ["Mn", "2c", "1/3", "2/3", 0], ["Co", "6i", 0.5, 0, 0.294], ["B", "2d", "1/3", "2/3", 0.5]], "relaxed_in": "r²SCAN", "starting_structure": "a calculated one, made by putting other elements into a structure from the Materials Project or the Crystallography Open Database and relaxing it with the learned potential PET-OMat"}, "ground_state": {"method": "r²SCAN", "program": "dft", "energy_above_hull_meV_per_atom": 57, "magnetic_order": "antiferromagnetic"}, "notes_on_the_results": {"notes": ["With 2% less and more volume (steps of 0.02 in ln V), and the shape and atoms relaxed, in the same magnetic order, the pressure changes by +2.78 and −2.59 GPa, which is a bulk modulus of 134 GPa. Each 1% of volume changes a by 0.35% and c by 0.30%.", "The integral of the spin density's size, which is 1.44 μB per atom, changes by −2.51% when squeezed and by +2.21% when stretched, so d ln m/d ln V is 1.18."]}, "run_times": {"this_property": ["r²SCAN relaxation in a fixed cell, 5 runs (24 atoms, 400 k-points, spin-polarised): from 38 s (1 step) to 78 s (3 steps) on 16 vCPUs (AMD EPYC), summing to 4.6 min."]}}